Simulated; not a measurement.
{"formula": "CdZn4Se5", "space_group": "R3m", "property": "barrier to an atom's migration", "of": {"atom": "Se", "mechanism": "interstitial", "path": "the easiest"}, "method": {"name": "r²SCAN in a supercell, on paths from nudged elastic bands in the learned potential PET-MAD", "program": "The DFT code, with UPET 0.3.1 and ASE 3.30 for the paths", "known_error": "For insulators' own interstitials we have compared only four barriers with measurements, and plain r²SCAN was 0.2 to 0.4 eV too low for F in three fluorites, and 0.06 for Ag in AgBr."}, "notes": ["The barrier is the least energy, above the lowest form of one isolated interstitial, at which the hops that were found join into an endless path. The energy to make the interstitial, its binding to other defects, and zero-point motion are left out.", "The supercell has 70 atoms and repeats every 10.7 Å, with the crystal's lattice held. The supercell is neutral, but its interstitial may pass charge to the crystal's bands, and a real one may be charged.", "The potential's own figures, the hops' lengths and the size corrections come from structures that the learned potential PET-MAD relaxed and DFT didn't. The potential was trained on r²SCAN.", "Each energy has its own size correction, for the strain between the defect and its periodic copies, which the potential finds in a cell of 280 atoms.", "For such a defect a potential can be much farther from DFT than for a simple ion in a salt.", "An element's sites are numbered in the order in which the structure lists them.", "The search follows a limited number of forms and hops, and can miss a lower path.", "Fixed settings of the search for hops, unless a run says otherwise: BFGS relaxes the defect's forms to 0.015 eV/Å or for 150 steps, whichever comes first. Each hop is first relaxed halfway along, in up to 5 of the roomiest ways past the atoms in between. Only hops that may bear on a barrier, and a few more, get a band, by one of those ways. Another way gets one only if its middle lies below that band's top, so a lower way can be missed. A band starts with 5 to 9 images between its ends, and has springs of 1 eV/Å² and the improved tangent. FIRE moves it to 0.3 eV/Å or for 25 steps, and then, with its top image climbing and looser limits for the others, to 0.04 eV/Å or for 80 steps. A band that passes a resting place is split there. A top image that hasn't settled is then moved on its own, by BFGS. A hop is given up if its ends relax to other places, if over 0.12 eV/Å is left on its top image, or if an atom jumps over 2.2 Å between images. In a larger cell BFGS relaxes each form and saddle to 0.01 eV/Å or for 110 steps, with a saddle kept from moving along its unstable mode, or along its band if none is found. It counts as lost there if its fastest atom's distance to one of its 4 nearest neighbours changes by over 0.3 Å. Any band still running 120 minutes into the search is stopped, and so is any relaxation at 180 minutes.", "Fixed settings of the denser bands in PET-MAD: up to 12 hops that still have no saddle, and may decide the easiest path or the barrier that was asked for, get such bands from two starts, and keep the lower. Those have 7 to 35 images between their ends, whatever number the run has set, and springs of 5 eV/Å². FIRE moves them whole for up to 250 steps, and only then do their top images climb, by BFGS. They are given up 220 minutes into the search, and in this potential the search's other two limits on time are 180 minutes longer than usual.", "Fixed settings of DFT's correction of a hop: it takes up to 10 quasi-Newton steps, which start from the potential's force constants and move no atom over 0.2 Å. They end once the next is predicted to change the energy by under 0.02 eV, or 0.06 after the last that is allowed, and that change is added. A saddle whose first forces reach 0.15 eV/Å (rms) is also tested by a step off it, if any step is left.", "The remaining notes are on the crystal's structure and ground state.", "The gap in r²SCAN is typically 20 to 30% too narrow, by our tests."], "caution": "The crystal's structure or ground state is in some doubt; see the notes after the results.", "values": {"barrier_eV": 0.23, "path_crosses_the_crystal": "in the ab plane", "hops_calculated_in_DFT": [{"between": "form A and form A", "atoms_move_by_Å": [1.84, 1.36, 1.23], "saddle_above_the_lowest_form_eV": 0.23}], "neighbours_of_the_atom_that_moves_farthest": {"at_the_limiting_saddle": "1 Zn at 2.30 Å and 2 Cd at 3.18 to 3.26 Å", "nearest_other_atom_there": "Se at 2.56 Å", "nearest_Zn_there_had_they_not_moved": "1.70 Å"}, "size_correction_in_the_barrier_eV": -0.02, "by_the_learned_potential_alone": {"barrier_eV": 0.25, "energies_along_the_limiting_hop_without_size_correction_eV": [0.0, 0.03, 0.16, 0.28, 0.23, 0.06, 0.0], "limiting_hop_bows_by_Å": 0.3}}, "structure": {"cell": {"a": 4.061, "c": 50.14}, "sites": [["Cd", "3a", 0, 0, 0], ["Zn", "3a", 0, 0, 0.1979], ["Zn", "3a", 0, 0, 0.4018], ["Zn", "3a", 0, 0, 0.5958], ["Zn", "3a", 0, 0, 0.7998], ["Se", "3a", 0, 0, 0.0526], ["Se", "3a", 0, 0, 0.2468], ["Se", "3a", 0, 0, 0.4507], ["Se", "3a", 0, 0, 0.6445], ["Se", "3a", 0, 0, 0.8487]], "relaxed_in": "r²SCAN", "starting_structure": "a calculated one from the Alexandria database"}, "ground_state": {"method": "r²SCAN", "program": "dft", "energy_above_hull_meV_per_atom": 17, "magnetic_order": "none"}, "notes_on_the_results": {"notes": ["As the potential relaxes it, without DFT, the interstitial can rest in several forms. Form A is a pair of Se atoms 2.37 Å apart, in place of one on a site of Se1. Form B, which is 0.26 eV higher, is at (0.33, 0.16, 0.02), with 1 Cd at 2.55 Å, 2 more Cd at 3.13 Å, 2 Zn at 3.18 Å, 1 Se at 2.38 Å and 1 more Se at 3.01 Å. Form C, which is 0.36 eV higher, is a pair of Se atoms 2.40 Å apart, in place of one on a site of Se4. Form D, which is 0.42 eV higher, is a pair of Se atoms 2.35 Å apart, in place of one on a site of Se2.", "The path that was followed crosses the crystal along a, or along a like direction in a separate row. With other hops, which only the potential followed here and puts no higher than the limiting one, a path crosses the crystal in the ab plane.", "The interstitial and the saddle were both started with a spin, and ended with none.", "On the potential's interstitial and saddle, r²SCAN found forces of 0.05 eV/Å (rms). Relaxing them in r²SCAN moved atoms by up to 0.12 Å. That took 1 step for the interstitial and 1 step for the saddle.", "Of 16 candidate hops, the potential has a finished band for 9. The search dropped 6 of the 16 beforehand, for lying over about 5 eV halfway or for sliding to another resting place. With no correction for the cell's size, it has the limiting hop's top at 0.28 eV. The lowest hops that this calculation left to the potential are one from form A to form A, in which 2 atoms move, but not in step, by 1.72 and 0.77 Å, with its top at 0.12 eV; one from form B to form B, of 1.98 Å along a, at 0.30 eV; one from form A to form B, in which 2 atoms move, but not in step, by 1.23 and 0.90 Å, at 0.31 eV. Those with no finished band include one from form C to form C, of 1.64 Å along a, whose roughly relaxed middle lies at 0.60 eV.", "Joining hops into one network in all three directions takes 0.64 eV, by a calculation that rests partly on structures which only the potential relaxed.", "In the supercell the potential has 0.28 eV for the saddle that limits its own easiest path, and on the same structures, with no atom moved, a second potential, PET-OMat, has 0.21 eV.", "The remaining notes are on the crystal's structure and ground state.", "Another structure of this formula, one from the Materials Project in space group I-4m2, lies 8 meV per atom below the crystal."]}, "run_times": {"this_property": ["The learned potential PET-MAD, relaxations and nudged elastic bands for an interstitial's hops, then single points of the smaller cell in PET-OMat (71 atoms, at least 9 paths, minima and saddles relaxed again with 281 atoms): 6.1 min on 16 vCPUs (AMD EPYC).", "The learned potential PET-MAD, finite-difference Hessian to precondition DFT's steps, 2 runs (71 atoms): 70 to 71 s each on 4 vCPUs (AMD EPYC).", "r²SCAN single point, 4 runs (71 atoms, 1 k-point, spin-polarised): 28 to 38 s each on 16 vCPUs (AMD EPYC), summing to 2.2 min.", "Together these used 2.4 vCPU-hours."]}}